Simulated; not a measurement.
{"formula": "Pm3DyO6", "space_group": "R-3", "property": "effective masses", "method": {"name": "r²SCAN without spin–orbit coupling or phonons, as the bare bands' conductivity masses, averaged over each edge's carriers at 300 K", "program": "Our DFT code and BoltzTraP2 26.3.1"}, "notes": ["A carrier's mass is the harmonic mean over directions.", "The distance to the next band is the least at one k-point, among the states within 0.1 eV of the edge.", "Real 4f levels, which are left out, can lie within the gap, and then take the place of a band edge.", "The remaining notes are on the crystal's structure and ground state.", "Pm and Dy are calculated as trivalent, with their 4f electrons held in the core, so those moments and levels are left out. Their PAW files are pslibrary's, regenerated with an added f projector that was set by agreement with VASP.", "The gap in r²SCAN is usually too narrow, but the 4f levels that are left out, above all Pr's and Tb's, can really lie inside a wide gap, and make the real one narrower still."], "caution": "Some of these results are doubtful; see the notes after them.", "values": {"electron_mass_mₑ": 0.48, "electron_masses_by_direction_mₑ": {"in the ab plane": 0.5, "along c": 0.43}, "electron_density_of_states_mass_mₑ": 0.47, "effective_density_of_conduction_states_at_300_K_per_cm3": 8.1e+18, "conduction_bottom_at": "Γ", "distance_to_the_next_conduction_band_eV": 0.49, "hole_mass_mₑ": 6.9, "hole_masses_by_direction_mₑ": {"in the ab plane": 5.3, "along c": 17}, "hole_density_of_states_mass_mₑ": 16, "effective_density_of_valence_states_at_300_K_per_cm3": 1.6e+21, "valence_top_at": "Γ", "distance_to_the_next_valence_band_eV": 0.0}, "structure": {"cell": {"a": 9.891, "c": 11.547}, "sites": [["Pm", "18f", 0.0387, 0.2659, 0.2091], ["Dy", "3a", 0, 0, 0], ["Dy", "3b", 0, 0, 0.5], ["O", "18f", 0.0278, 0.1858, 0.8742], ["O", "18f", 0.0274, 0.2148, 0.4047]], "relaxed_in": "r²SCAN", "starting_structure": "a calculated one from the Alexandria database"}, "ground_state": {"method": "r²SCAN", "program": "our DFT code", "energy_above_hull_meV_per_atom": 2, "magnetic_order_without_4f_moments": "none"}, "notes_on_the_results": {"notes": ["Two bands meet at the valence top, to within 5 meV."], "on_the_method": {"known_error": "We have no test on bands as narrow as its holes', whose masses depend strongly on the functional, and whose real carriers often hop as small polarons."}}, "run_times": {"this_property": ["Our DFT code, r²SCAN single point with band energies, 5 runs (20 atoms, 32 k-points): from 4 s (bands at 35 k-points) to 24 s (bands at 263 k-points) on 16 vCPUs, summing to 69 s.", "Our DFT code, r²SCAN single point with band energies (20 atoms, 32 k-points, bands at 1 k-point): 4 s on 4 vCPUs (AMD EPYC).", "BoltzTraP2, band interpolation and Boltzmann transport (20 atoms, 9 bands, 533 irreducible k-points): 5 s on 4 vCPUs (Intel Xeon).", "Together these used 19 vCPU-minutes."]}}